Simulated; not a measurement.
{"formula": "ZnMn2(PO4)2·H2O", "space_group": "P2_1/c", "property": "magnetic ground state among collinear orders", "method": {"name": "r²SCAN+U (U = 1.7 eV on Mn)", "program": "dft", "known_error": "On oxides and halides with a U in our tests, it told rightly whether a magnet has a net moment or is an antiferromagnet in 158 of 184, missed measured ordered moments by 0.3 μB on average, and gave an order to 10 of 11 that really have none. Its competing phases and elements may have used any of our builds. Put on one zero, their energies agreed within 0.13 meV per atom in nine of ten, but about one magnetic run in fifty ended in another state."}, "notes": ["The moments are spins alone, and a site's is that within a sphere whose radius is about 0.4 of its atom's shortest bond.", "A label such as Mn1 counts that element's sites, in the structure's order.", "In our tests on oxides of divalent Mn or Ni, the gap in r²SCAN with a U was mostly too narrow, by up to 1.8 eV."], "caution": "Some of these results are doubtful; see the notes after them.", "values": {"magnetic_order": "antiferromagnetic", "kind_of_order_is_decided_in_this_method": true, "net_moment_μB_per_formula_unit": 0.0, "site_moments_μB": {"Mn1": [4.27, -4.27], "Mn2": [4.24, -4.24]}, "list_of_orders": [{"order": "the ground state's order (spins opposed in all of the Mn1–Mn2 pairs at 3.17 Å, all at 3.26 Å, all of the Mn2–Mn2 pairs at 3.32 Å and all of the Mn1–Mn1 pairs at 5.53 Å)", "energy_meV_per_magnetic_atom": -8.7}, {"order": "spins opposed in all of the Mn1–Mn2 pairs at 3.17 Å, all at 3.26 Å, all of the Mn2–Mn2 pairs at 3.32 Å and none of the Mn1–Mn1 pairs at 5.53 Å", "energy_meV_per_magnetic_atom": -8.1}, {"order": "spins opposed in 3/4 of the Mn1–Mn2 pairs at 3.17 Å, 3/4 at 3.26 Å, all of the Mn2–Mn2 pairs at 3.32 Å and half of the Mn1–Mn1 pairs at 5.53 Å", "energy_meV_per_magnetic_atom": -6.9}, {"order": "parallel spins", "energy_meV_per_magnetic_atom": 0}]}, "structure": {"cell": {"a": 8.186, "b": 10.179, "c": 9.426, "beta": 118.08}, "sites": [["Zn", "4e", 0.0657, 0.1192, 0.4383], ["Mn", "4e", 0.2607, 0.6157, 0.7809], ["Mn", "4e", 0.4197, 0.6402, 0.5334], ["H", "4e", 0.1972, 0.0965, 0.8227], ["H", "4e", 0.2682, 0.1301, 0.0013], ["P", "4e", 0.0229, 0.1773, 0.1352], ["P", "4e", 0.3756, 0.5846, 0.1726], ["O", "4e", 0.0279, 0.7215, 0.7707], ["O", "4e", 0.1128, 0.063, 0.2583], ["O", "4e", 0.1503, 0.6322, 0.5167], ["O", "4e", 0.1642, 0.2338, 0.0869], ["O", "4e", 0.1721, 0.5326, 0.0935], ["O", "4e", 0.3049, 0.0854, 0.9275], ["O", "4e", 0.3925, 0.6852, 0.3001], ["O", "4e", 0.4115, 0.6499, 0.0427], ["O", "4e", 0.4913, 0.5316, 0.7524]], "relaxed_in": "r²SCAN+U (U = 1.7 eV on Mn)", "starting_structure": "a measured one from the Crystallography Open Database"}, "ground_state": {"method": "r²SCAN+U", "program": "dft", "energy_above_hull_meV_per_atom": 0}, "notes_on_the_results": {"notes": ["By their coarse meshes of k-points, the list's energies can be several meV off.", "Spins are opposed in all of the Mn1–Mn2 pairs at 3.17 Å and in all at 3.26 Å. The spins form alternating (1 0 −2) layers, 1.6 to 3.1 Å apart.", "This is the lowest state found from 53 collinear starts. The list's distances and energies, per Mn, are from rougher runs with fewer k-points, on the structure relaxed from parallel spins. With the full k-points, and relaxed only where that promised a gain, this state lies 8.7 meV per Mn below parallel spins. Relaxing this order promised next to no gain, so its structure is the one to which the parallel start relaxed. In rougher runs, whose k-points may differ, another magnetic order lies only 1.8 meV per Mn above the one that is given, and has a gap in r²SCAN+U that is about 0.3 eV narrower. The list leaves out further states, from −6.7 up."]}}